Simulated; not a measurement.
{"formula": "As2S3", "space_group": "P-1", "property": "point defect", "of": {"defect": "P on S's site", "site": ["S", "2i", 0.311, 0.7761, 0.6228]}, "method": {"name": "r²SCAN+rVV10 supercell at one k-point, searched from several starting structures in PBEsol, corrected for its size, and set against HSE06's band edges", "program": "VASP 6.6.1, with our DFT code for the band edges and the permittivity, and pydefect 0.10.1 for the correction", "known_error": "Twenty-four acceptors' levels were 0.26 eV from measured ones on average, and mostly too deep; formation energies were 0.5 eV off for Schottky and Frenkel pairs, nearly all in halides, and a like calculation of neutral oxygen vacancies was 0.8 eV off."}, "notes": ["The remaining notes are on the crystal's structure and ground state.", "A real form can lie above another if it is made at high pressure or temperature. DFT can also misrank two forms, as r²SCAN puts rutile above anatase, and hcp Co above bcc.", "The gap in r²SCAN+rVV10 is typically 20 to 30% too narrow, by our tests."], "caution": "Some of these results are doubtful; see the notes after them.", "values": {"host_band_gap_eV": 2.64, "stable_charges": [1, 0, -1], "transition_levels": [{"charges": "+1/0", "above_valence_band_eV": 0.87, "below_conduction_band_eV": 1.77}, {"charges": "0/-1", "above_valence_band_eV": 1.18, "below_conduction_band_eV": 1.46}], "formation_energy_with_fermi_level_at_valence_band_top_eV": {"+1": 1.05, "0": 1.92, "-1": 3.1}, "formation_energy_with_fermi_level_in_mid_gap_eV": 1.78, "growth_for_these_energies": {"favours_the_defect": "most", "chemical_potentials_from_elements_at_0_K_eV": {"P": -0.56, "S": -0.18}, "in_equilibrium_with": ["solid As₄S₄ from the Materials Project", "solid AsPS₄ (structure by analogy)"]}, "unpaired_electrons": {"+1": 0, "0": 1, "-1": 0}, "capture_of_a_carrier": {"charge_before": 0, "captures": "electron", "zero_phonon_line_eV": 1.46, "relaxation_energy_eV": 0.32, "mean_phonon_energy_meV": 27, "huang_rhys_factor": 12.0, "classical_barrier_to_nonradiative_capture_eV": 1.01, "emission_peak_if_radiative_eV": 1.14, "emission_width_at_300_K_eV": 0.32}}, "structure": {"cell": {"a": 5.759, "b": 8.807, "c": 10.266, "alpha": 77.9, "beta": 76.19, "gamma": 89.85}, "sites": [["As", "2i", 0.0648, 0.1369, 0.3318], ["As", "2i", 0.1881, 0.8271, 0.1626], ["As", "2i", 0.3766, 0.6764, 0.8339], ["As", "2i", 0.3911, 0.3616, 0.6723], ["S", "2i", 0.0543, 0.2759, 0.6262], ["S", "2i", 0.0985, 0.0804, 0.1213], ["S", "2i", 0.2475, 0.4236, 0.881], ["S", "2i", 0.2427, 0.3802, 0.2523], ["S", "2i", 0.311, 0.7761, 0.6228], ["S", "2i", 0.4986, 0.1182, 0.7556]], "relaxed_in": "r²SCAN+rVV10", "starting_structure": "a measured one from the Crystallography Open Database"}, "ground_state": {"method": "r²SCAN+rVV10", "program": "our DFT code", "energy_above_hull_meV_per_atom": 6, "magnetic_order": "none"}, "notes_on_the_results": {"notes": ["Charges from +1 to −1 were calculated, in a supercell of 60 atoms whose images lie 10.5 Å apart. There, at one mean-value k-point, away from Γ, VASP relaxed ten defect structures with PBEsol, and then, with r²SCAN+rVV10, the best at each charge that the defect held. A relaxation stops, often at its first step in the second functional, once it is predicted to gain under 4 meV more in the first or 8 meV in the second, and that gain is counted. One that runs out of steps may have up to 50 meV left. The size correction (after Kumagai and Oba) uses a static permittivity of 5.6 to 9.5 by axis. Of three sites it is on the one that is lowest at a charge of −1, by 0.02 and 0.04 eV in PBEsol. Its other charges were started only there, and on another site its levels may differ. Of the six sites that S has, only three were calculated.", "Aligned by the mean electrostatic potential, HSE06's valence-band top lies 0.31 eV below r²SCAN+rVV10's, and its conduction-band bottom 0.30 eV above r²SCAN+rVV10's, whose gap is 2.03 eV with the supercell's settings. Unless it is said below, a deep level stays put while those edges move, so its depth changes by that edge's shift.", "At a charge of −1, it has 2 As at 2.27 to 2.30 Å, where S had 2 As at 2.28 Å. At a charge of 0, with one unpaired electron and 68% of the atoms' spin on one P, it has 2 As at 2.36 Å, where S had 2 As at 2.28 Å. At a charge of +1, it has 1 S at 2.14 Å and 2 As at 2.36 to 2.42 Å, where S had 2 As at 2.28 Å, and lies 0.5 Å off the site, and one S atom has moved 1.0 Å towards the defect's site.", "At a charge of 0 the defect can capture an electron from the conduction-band bottom, which frees 1.46 eV. The atoms then move, by 3.9 amu^½ Å in mass-weighted distance, and give 0.32 eV to phonons, so the emission peaks at 1.14 eV. Of that relaxation, 0.07 eV is the correction for the cell's size, mostly for the ions' polarisation beyond it. The motion and its forces are only those within the cell. By the forces that set off that motion, the phonons' mean energy is 27 meV, and so the Huang–Rhys factor is 12. That makes the band 0.22 eV wide at half its height in the cold, and 0.32 eV at 300 K. The two states' parabolas cross 1.0 eV up, which is the classical barrier to capture without light. Any error in HSE06's gap passes into these energies. Stiff modes rule the phonons' mean energy, so the Huang–Rhys factor is a lower bound. In our tests in GaN, this method's emission peaks were 0.15 to 0.9 eV too low.", "At a charge of −1 at least one starting structure didn't settle, or rearranged the whole cell, and is left out.", "Only the nearest neighbours are listed, so longer bonds may be left out. HSE06 often makes so wide a gap too narrow, by a few tenths of an eV or, in the widest, by over 2 eV, so levels may lie further from one edge or both than is given, and one just inside the true gap may be missed. The edges' error also passes into the formation energies of charged states, and of those with a shallow or localised carrier.", "The remaining notes are on the crystal's structure and ground state.", "The crystal lies 6 meV per atom above another structure of this formula, a measured one (COD 9008211) in space group P2_1/c."]}, "run_times": {"this_property": ["Our DFT code, r²SCAN single point (20 atoms, 24 k-points): 14 s on 4 vCPUs (AMD EPYC).", "Our DFT code, r²SCAN single point (20 atoms, 84 k-points): 11 s on 16 vCPUs (AMD EPYC).", "Our DFT code, r²SCAN single point with band energies, 4 runs (20 atoms): from 8 s (24 k-points, bands at 30 k-points) to 17 s (24 k-points, bands at 85 k-points) on 16 vCPUs (AMD EPYC), summing to 44 s.", "Our DFT code, HSE06 single point with band energies (20 atoms, 24 k-points, bands at 3 k-points): 2.2 min on 32 vCPUs (AMD EPYC).", "Our DFT code, r²SCAN DFPT Γ-point phonons, permittivity and Born charges with their ground state (20 atoms, 36 k-points, further k-points of its own for the field's response): 1.7 min on 16 vCPUs (AMD EPYC).", "pydefect, finite-size charge corrections, 11 runs: 2 to 3 s each on 4 vCPUs (Intel Xeon), summing to 23 s.", "Its runs, timed or not, include those on the perfect crystal, and any on an element, but not those behind its hull of competing phases."]}}